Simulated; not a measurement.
{"formula": "La3YbO4Se3", "space_group": "Amm2", "property": "band gap", "method": {"name": "HSE06, without phonons or spin–orbit coupling", "program": "dft", "known_error": "We have no test on such magnets, and in our tests on 44 magnetic insulators of 3d metals HSE06 missed the measured gap by 0.7 eV on average."}, "notes": ["Whether the gap is direct is judged in the zone of the magnetic cell, which is twice as large as the crystal's primitive cell and folds its bands.", "Spin–orbit coupling, which is left out, splits a partly filled f shell, and may change this gap markedly.", "The remaining notes are on the crystal's structure and ground state.", "r²SCAN binds trivalent Yb too weakly, by about 0.6 eV for each Yb atom beyond its usual error, and divalent YbCl₂ by 0.4, in our tests against measurement. It also puts Yb's filled 4f levels too high, which narrows the gap of a compound of divalent Yb or closes it.", "r²SCAN can choose the wrong magnetic order, or give one to a crystal that really has none."], "structure": {"cell": {"a": 8.438, "b": 4.022, "c": 13.146}, "sites": [["La", "2a", 0, 0, 0], ["La", "4c", 0.242, 0, 0.3143], ["Yb", "2b", 0.5, 0, 0.9744], ["O", "2a", 0, 0, 0.4116], ["O", "2b", 0.5, 0, 0.3877], ["O", "4c", 0.2527, 0, 0.9101], ["Se", "2a", 0, 0, 0.6888], ["Se", "4c", 0.355, 0, 0.6306]], "relaxed_in": "r²SCAN", "starting_structure": "a calculated one from the Open Quantum Materials Database"}, "values": {"band_gap_eV": 1.76, "gap_type": "indirect, but nearly direct", "least_direct_gap_eV": 1.78, "band_gap_with_spin_orbit_eV": null, "sizes_of_the_largest_moments_within_atomic_spheres_μB": {"Yb": 0.98}}, "ground_state": {"method": "r²SCAN", "program": "dft", "energy_above_hull_meV_per_atom": 17, "band_gap_eV": 0.16, "band_gap_with_spin_orbit_eV": 0.14, "magnetic_order": "antiferromagnetic"}, "notes_on_the_results": {"notes": ["HSE06 with spin–orbit coupling isn't set up here for magnets. The change that the coupling makes in r²SCAN would leave a gap of 1.74 eV, but what it does to this partly filled shell there needn't hold in HSE06."]}, "run_times": {"this_property": ["HSE06 single point with band energies, 2 runs (22 atoms, 20 k-points, spin-polarised): 18 min (bands at 5 k-points) and 20 min (bands at 7 k-points) on 16 vCPUs (Intel Xeon)."]}}